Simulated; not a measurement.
{"formula": "Co3Ni3Pt", "space_group": "P6_3/m", "property": "magnetocrystalline anisotropy and orbital moments", "method": {"name": "r²SCAN with spin–orbit coupling, in the projected form, by second variation, summed by tetrahedra, without the spins' canting", "program": "dft", "known_error": "On 20 ferromagnetic metals in our tests, given their measured structures and orders, it had the measured easy direction for 16 and the anisotropy constant within a factor of two for 10, but another order can reverse its sign. r²SCAN has no unique form for spins that can tilt. On 60 random magnets with small cells, in the DFT code but with smearing, older PAW data and coarser k-meshes, the spin–orbit part in its multicollinear form, which we trust less, differed from the projected form's by a median of 21%, and had the other sign for 6."}, "notes": ["The anisotropy field is 2K/M, the magnetic hardness is √(K/μ₀M²), and the bound on the energy product is for a coercivity as large as that field.", "With so heavy an element, second variation can be a third off a self-consistent result.", "The anisotropy is for 0 K, and includes the dipolar energy. We haven't tested the orbital moments against measurements.", "The remaining notes are on the crystal's structure and ground state.", "r²SCAN puts the magnetic metals Cr, Fe and Co too low in energy beside many of their compounds, so one that has been made can seem unstable, most of all where that element is among its competing phases.", "r²SCAN can give a metal moments that are too large, or that the real one lacks, and can choose the wrong order."], "structure": {"cell": {"a": 6.704, "c": 4.114}, "sites": [["Co", "6h", 0.4708, 0.0921, 0.25], ["Ni", "6h", 0.0397, 0.8113, 0.25], ["Pt", "2c", "1/3", "2/3", 0.25]], "relaxed_in": "r²SCAN", "starting_structure": "a calculated one from the Alexandria database"}, "values": {"anisotropy_constant_MJ_per_m3": 1.09, "anisotropy_energy_meV_per_magnetic_atom": 0.091, "easy_axis": "c", "direction_is_clear_of_the_k_point_error": true, "anisotropy_field_T": 2.2, "magnetic_hardness_parameter": 0.95, "bound_on_the_energy_product_kJ_per_m3": 300, "spin_magnetisation_T": 1.23, "orbital_moments_μB": {"spins along c": {"Co": 0.078, "Ni": 0.041, "Pt": 0.096}, "spins along a": {"Co": 0.073, "Ni": 0.047, "Pt": 0.098}}}, "ground_state": {"method": "r²SCAN", "program": "dft", "energy_above_hull_meV_per_atom": 44, "magnetic_order": "ferromagnetic"}, "notes_on_the_results": {"notes": ["Spin–orbit coupling is added to the collinear state by second variation. In r²SCAN the spin moments within atomic spheres are Co 2.07, Ni 0.82, Pt 0.41 μB. The magnetic atoms are taken to be those of Co and Ni.", "The easy axis is c. Spins at right angles to it, along a, cost 0.091 meV per magnetic atom more, so K = 1.09 MJ/m³, to within about 0.11 from the k-points and how they are summed.", "In meV per magnetic atom, the energy along a less that along c is made of +0.109 from spin–orbit coupling in second variation with smearing, −0.018 from removing the smearing and +0.000 from the dipolar fields between the atoms (without a sample's shape). Half the change in each element's spin–orbit energy is Co +0.015, Ni −0.022, Pt +0.120. That splits what two elements cause together equally between them, and would add up to the first part if second order were exact.", "Orbital moments are means over a site's atoms, projected on orthogonalised (Löwdin) atomic orbitals, in second variation, and positive where parallel to the atom's spin.", "The dipolar part is summed over the spin density of the run without spin–orbit coupling. It leaves out each atom's field on itself, taking an atom to be all the points that lie nearest to it.", "In its projected form, r²SCAN sees the spin density only along the direction that is being tested, so a tilt of the spins away from that direction has no exchange field. Symmetry lets the spins cant when they lie along some of these directions. The projected form leaves out the energy of that canting, which can exceed the whole anisotropy, and reverse its sign.", "The finest k-mesh has 8,748 points. The directions' energies are summed on it by tetrahedra, which have no smearing but converge more slowly with the k-mesh. The density, the spin and orbital moments and the elements' shares have a Gaussian smearing of 0.1 eV. The PAW data and the cutoff, of 627 eV, are the defaults of the DFT code."]}, "run_times": {"this_property": ["r²SCAN single point (14 atoms, 324 k-points, spin-polarised): 36 s on 8 vCPUs (Intel Xeon).", "NumPy and SciPy, dipolar sum over the spin density: 7 s on 8 vCPUs (Intel Xeon).", "r²SCAN single point with force-theorem magnetic anisotropy, continued from the converged state, 2 runs (14 atoms, 324 k-points, spin-polarised): 5.7 min (2,592-point k-mesh for the non-self-consistent bands) and 13 min (8,748-point k-mesh for the non-self-consistent bands) on 8 vCPUs (Intel Xeon).", "Together these used 2.6 vCPU-hours."]}}